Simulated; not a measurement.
{"formula": "Cs2SiBr6", "space_group": "Fm-3m", "property": "Bader charges", "method": {"name": "r²SCAN+rVV10, with Bader's analysis of the density", "program": "our DFT code", "known_error": "In our tests on over 100 crystals, our DFT code's and VASP's mean charges of an element differed by 0.01 e in the median, and by about 0.3 e at most, in perchlorates, where our DFT code's match a calculation with all the electrons."}, "notes": ["A Bader charge is not an oxidation state: in a salt it's usually smaller, and in an alloy it also counts how the atoms share the space.", "Our own script averages the atoms' charges, and gives any maximum of the density on a bond between two like atoms of a non-metal or metalloid to those atoms.", "The remaining notes are on the crystal's structure and ground state.", "The gap of a halide in r²SCAN+rVV10 is typically 25 to 35% too narrow, by our tests."], "values": {"mean_charges_e": {"Cs": 0.85, "Si": 2.33, "Br": -0.67}, "mean_basin_volumes_Å3": {"Cs": 35.8, "Si": 6.7, "Br": 35.8}}, "structure": {"cell": {"a": 10.563}, "sites": [["Cs", "8c", 0.25, 0.25, 0.25], ["Si", "4a", 0, 0, 0], ["Br", "24e", 0.2294, 0, 0]], "relaxed_in": "r²SCAN+rVV10", "starting_structure": "a calculated one from the Alexandria database"}, "ground_state": {"method": "r²SCAN+rVV10", "program": "our DFT code", "energy_above_hull_meV_per_atom": 14, "magnetic_order": "none"}, "run_times": {"this_property": ["Our DFT code, r²SCAN+rVV10 single point with Bader charges (9 atoms, 5×5×5 k-mesh): 18 s on 4 vCPUs (Intel Xeon)."]}}